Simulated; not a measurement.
{"formula": "Ba4CaS5", "space_group": "R-3m", "property": "refractive index and optical absorption", "method": {"name": "r²SCAN+rVV10 by independent particles, moved to HSE06's gap, without excitons, local fields, phonons or spin–orbit coupling", "program": "dft", "known_error": "In our tests on 54 crystals with direct gaps over 1.2 eV, it missed the refractive index measured below the gap by 3% on average, while Abbe numbers were about a quarter too high, and absorption near the edge was often only half the measured."}, "notes": ["The onsets share the error of HSE06's gap. In our tests on 150 semiconductors to which it gave 1 to 4 eV, HSE06 missed the measured gap by 0.3 eV on average, and was up to about 1 eV too narrow in ionic ones.", "Coordinates of k are in the reciprocal axes of the conventional cell.", "The remaining notes are on the crystal's structure and ground state.", "The gap in r²SCAN+rVV10 is typically 20 to 30% too narrow, by our tests."], "structure": {"cell": {"a": 4.413, "c": 54.338}, "sites": [["Ba", "6c", 0, 0, 0.2014], ["Ba", "6c", 0, 0, 0.3959], ["Ca", "3a", 0, 0, 0], ["S", "3b", 0, 0, 0.5], ["S", "6c", 0, 0, 0.0973], ["S", "6c", 0, 0, 0.3054]], "relaxed_in": "r²SCAN+rVV10", "starting_structure": "a calculated one from the Alexandria database"}, "values": {"refractive_index_at_long_wavelengths": 2.12, "electronic_permittivity": 4.48, "refractive_index_at_589_nm": 2.21, "refractive_index_at_589_nm_by_polarisation": {"across c": 2.21, "along c": 2.22}, "birefringence_at_long_wavelengths": 0.006, "birefringence_at_589_nm": 0.009, "abbe_number": 15, "onset_of_direct_absorption_at_1_per_μm_eV": 3.31, "onset_above_band_gap_eV": 0.29, "onset_of_direct_absorption_at_10_per_μm_eV": 3.5, "direct_absorption_at_589_nm_per_μm": 0, "efficiency_of_an_ideal_solar_cell_0.5_μm_thick_by_direct_absorption_percent": 2.0}, "ground_state": {"method": "r²SCAN+rVV10", "program": "dft", "energy_above_hull_meV_per_atom": 33, "magnetic_order": "none"}, "notes_on_the_results": {"notes": ["Every transition is moved up by 0.64 eV, which makes the least direct gap 3.31 eV, as in HSE06. The band gap in HSE06 is 3.03 eV, and without phonons nothing is absorbed between the two.", "The transition across r²SCAN+rVV10's least direct gap, at the zone-boundary point k = (0, 0.5, 1), is allowed: its Kane energy 2|p|²/m is 2.36 eV, as a mean over polarisations (2.3 across c and 2.5 along c). That is summed over the 2 transitions within about 0.03 eV of the lowest.", "Up to 10 eV, the mean ε₂, smoothed, has a peak of 7.2 at 7.2 eV.", "Sunlight (AM1.5G) offers 1.7 mA/cm² above the band gap of 3.03 eV, of which a film 500 nm thick on a mirror, with no reflection at its front, absorbs 0.8 by direct transitions. With only the radiative loss of a perfect absorber with that gap, a film's efficiency would be 2.0%."]}, "run_times": {"this_property": ["HSE06 single point with band energies (10 atoms, 25 k-points, bands at 3 k-points): 15 s on 16 vCPUs (AMD EPYC).", "r²SCAN+rVV10 single point with independent-particle optics, 2 runs (10 atoms, 64 k-points): 22 s (1 k-point for the optics, 48 empty bands) and 3.0 min (79 empty bands) on 4 vCPUs (AMD EPYC).", "Together these used 18 vCPU-minutes."]}}